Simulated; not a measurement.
{"formula": "ZrVF6", "space_group": "Fm-3m", "property": "shifts of the vibrations at Γ with pressure", "method": {"name": "harmonic modes at Γ, from force constants by displacements in r²SCAN+U, in cells with 2% less and more volume, with the shape and atoms relaxed, in the same magnetic order", "program": "The DFT code, with our own scripts for the modes and their slopes", "known_error": "We haven't tested a magnet's slopes against measurement, but in 14 insulators without moments, half of 62 measured slopes, all under 10 cm⁻¹ per GPa, were met within 0.4."}, "notes": ["A Grüneisen parameter is −d ln ν/d ln V, and a slope is that times the frequency over the bulk modulus, both at zero pressure and 0 K.", "Under 50 cm⁻¹ neither a Grüneisen parameter nor a slope counts as a value, since a small error in the forces can change them much.", "In our tests, two codes' Grüneisen parameters differed by up to 0.15 for lines above 170 cm⁻¹, and mostly by up to 0.4 for those from 90 to 150, and none under 90 was compared. For a line near 90 cm⁻¹ that pressure softens fast, they were −5.9 and −4.4.", "Polar modes are taken at their transverse frequencies.", "The magnetic order lowers the symmetry, and so splits some lines. Their means are given.", "The remaining notes are on the crystal's structure and ground state.", "In our tests on five chlorides and bromides, the gap in r²SCAN with a U was up to 1.5 eV too narrow. We have tested no fluoride, whose gap may be several eV too narrow.", "r²SCAN+U can choose the wrong magnetic order, or give one to a crystal that really has none."], "caution": "Some of these results are doubtful; see the notes after them.", "structure": {"cell": {"a": 8.162}, "sites": [["Zr", "4a", 0, 0, 0], ["V", "4b", 0.5, 0.5, 0.5], ["F", "24e", 0.2467, 0, 0]], "relaxed_in": "r²SCAN+U (U = 1 eV on V)", "starting_structure": "a measured one from the Crystallography Open Database"}, "values": {"highest_mode_slope_cm-1_per_GPa": 9.1, "highest_mode_gruneisen_parameter": 1.18, "least_gruneisen_parameter_of_modes_from_50_cm-1": -0.9, "modes": [{"frequency_cm-1": 10, "symmetry": "T1g", "allowed_in": "neither Raman nor infrared", "gruneisen_parameter": null, "slope_cm-1_per_GPa": null, "kinetic_energy_and_motion": "F 100%"}, {"frequency_cm-1": 154, "symmetry": "T2u", "allowed_in": "neither Raman nor infrared", "gruneisen_parameter": -0.9, "slope_cm-1_per_GPa": -1.8, "kinetic_energy_and_motion": "F 100%"}, {"frequency_cm-1": 214, "symmetry": "T1u", "allowed_in": "infrared", "gruneisen_parameter": -0.64, "slope_cm-1_per_GPa": -1.7, "kinetic_energy_and_motion": "F 73%, Zr 20%"}, {"frequency_cm-1": 234, "symmetry": "T2g", "allowed_in": "Raman", "gruneisen_parameter": -0.18, "slope_cm-1_per_GPa": -0.5, "kinetic_energy_and_motion": "F 100%"}, {"frequency_cm-1": 314, "symmetry": "T1u", "allowed_in": "infrared", "gruneisen_parameter": 1.84, "slope_cm-1_per_GPa": 7.1, "kinetic_energy_and_motion": "V 71%, Zr 28%"}, {"frequency_cm-1": 518, "symmetry": "T1u", "allowed_in": "infrared", "gruneisen_parameter": 2.18, "slope_cm-1_per_GPa": 13.8, "kinetic_energy_and_motion": "F 81%, Zr 15%; stretches Zr–F and V–F"}, {"frequency_cm-1": 525, "symmetry": "Eg", "allowed_in": "Raman", "gruneisen_parameter": 2.04, "slope_cm-1_per_GPa": 13.1, "kinetic_energy_and_motion": "F 100%; stretches Zr–F and V–F"}, {"frequency_cm-1": 632, "symmetry": "A1g", "allowed_in": "Raman", "gruneisen_parameter": 1.18, "slope_cm-1_per_GPa": 9.1, "kinetic_energy_and_motion": "F 100%; stretches Zr–F and V–F"}], "bulk_modulus_GPa": 82}, "ground_state": {"method": "r²SCAN+U", "program": "dft", "energy_above_hull_meV_per_atom": 2, "magnetic_order": "antiferromagnetic"}, "notes_on_the_results": {"notes": ["The line at 10 cm⁻¹ would turn imaginary within the range of volume, so its slope holds only close to the relaxed crystal.", "The lowest frequency is too near zero to tell whether the crystal would distort, since for such a vibration a real one under 20 cm⁻¹ can't be told from an imaginary one.", "In its harmonic spectrum, by frozen waves, a mode at Γ or on the zone's boundary is too soft, beside the calculation's noise, to be sure of its frequency or that it's real."]}, "run_times": {"this_property": ["r²SCAN+U relaxation in a fixed cell, 5 runs (16 atoms, 150 k-points, spin-polarised): from 10 s (3 steps) to 16 s (2 steps) on 16 vCPUs, summing to 63 s.", "r²SCAN+U finite-difference Γ-point phonons with their ground state, 3 runs (16 atoms, 64 k-points, spin-polarised): 77 s each on 16 vCPUs (AMD EPYC), summing to 3.9 min.", "Together these used 78 vCPU-minutes."]}}